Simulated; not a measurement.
{"formula": "C11H7ClO3", "space_group": "P-1", "property": "spin–orbit splittings at the band edges", "method": {"name": "r²SCAN with spin–orbit coupling", "program": "dft", "known_error": "In our tests on 11 semiconductors with no atom heavier than tellurium, r²SCAN's split-off energies were typically 5% under the measured ones (in Carrier and Wei, arXiv:cond-mat/0403409), while its gaps are usually too narrow, and its spin splittings have had only one test against measurement (Sakano et al., arXiv:1205.3005)."}, "notes": ["The bands, and so the gap, were made self-consistent with spin–orbit coupling, with no atom moved.", "The crystal has an inversion, which with time reversal keeps every level twofold, so no band's spins are split.", "Coordinates of k are in the reciprocal axes of the conventional cell.", "The remaining notes are on the crystal's structure and ground state.", "In a crystal of molecules, the gap in r²SCAN+rVV10 was typically 35 to 45% narrower than by G₀W₀ in our tests."], "values": {"r²SCAN_gap_without_the_coupling_eV": 2.61, "r²SCAN_gap_with_the_coupling_eV": 2.61, "valence_top_at": "zone-boundary point k = (0, 0.5, 0)", "conduction_bottom_at": "Γ", "valence_spin_splitting_meV": 0, "valence_spin_splitting_coefficient_α_eV_Å": 0, "conduction_spin_splitting_meV": 0, "conduction_spin_splitting_coefficient_α_eV_Å": 0}, "structure": {"cell": {"a": 3.739, "b": 5.994, "c": 19.828, "alpha": 82.17, "beta": 87.91, "gamma": 86.17}, "sites": [["C", "2i", 0.0158, 0.4434, 0.4007], ["C", "2i", 0.0672, 0.6028, 0.2772], ["C", "2i", 0.1176, 0.6236, 0.345], ["C", "2i", 0.1622, 0.7737, 0.2265], ["C", "2i", 0.1697, 0.9052, 0.1105], ["C", "2i", 0.2645, 0.8218, 0.3595], ["C", "2i", 0.3159, 0.9668, 0.241], ["C", "2i", 0.3264, 0.0984, 0.1187], ["C", "2i", 0.365, 0.9892, 0.3091], ["C", "2i", 0.3943, 0.2645, 0.059], ["C", "2i", 0.4264, 0.1396, 0.1858], ["H", "2i", 0.054, 0.5424, 0.7373], ["H", "2i", 0.1058, 0.6926, 0.6197], ["H", "2i", 0.0924, 0.8659, 0.0615], ["H", "2i", 0.171, 0.4882, 0.5626], ["H", "2i", 0.249, 0.3706, 0.4295], ["H", "2i", 0.4836, 0.1389, 0.3207], ["H", "2i", 0.4561, 0.5913, 0.9312], ["O", "2i", 0.0935, 0.7445, 0.1608], ["O", "2i", 0.2939, 0.2502, 0.0019], ["O", "2i", 0.408, 0.6981, 0.8037], ["Cl", "2i", 0.3227, 0.8579, 0.4438]], "relaxed_in": "r²SCAN+rVV10", "starting_structure": "a measured one from the Crystallography Open Database"}, "ground_state": {"method": "r²SCAN+rVV10", "program": "dft", "energy_above_hull_meV_per_atom": 288, "magnetic_order": "none"}, "notes_on_the_results": {"notes": ["Without the coupling, neither edge is a threefold level that lies clear of the other bands, so no split-off energy is given."]}, "run_times": {"this_property": ["r²SCAN single point, 2 runs (44 atoms): 9 s (24 k-points) and 21 s (96 k-points) on 16 vCPUs (Intel Xeon).", "r²SCAN single point with band energies, 2 runs (44 atoms, 24 k-points): 19 s (bands at 76 k-points) and 24 s (bands at 113 k-points) on 16 vCPUs (Intel Xeon).", "r²SCAN+SOC single point with band energies (44 atoms, 24 k-points, with a search for the band edges over many further k-points): 30 s on 16 vCPUs (Intel Xeon).", "Together these used 27 vCPU-minutes."]}}